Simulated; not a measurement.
{"formula": "WMo", "space_group": "Cm", "property": "plasma frequency and Fermi velocity", "method": {"name": "r²SCAN", "program": "The DFT code and BoltzTraP2 26.3.1", "known_error": "In our tests on 28 metals, its plasma frequencies missed the measured ones by 13% in the median and were mostly too high, most of all in the magnets Fe and FeSn, at 1.7 and 2.6 times the measured."}, "notes": ["BoltzTraP2 interpolated the bands from 15806 irreducible k-points. The sums over the Fermi surface are at 300 K, without spin–orbit coupling. The plasma frequency is Drude's, unscreened. All electrons are taken to have one mean free path λ, which isn't calculated. Correlations that make electrons heavier are left out."], "structure": {"cell": {"a": 9.995, "b": 3.159, "c": 6.32, "beta": 108.43}, "sites": [["W", "2a", 0, 0, 0], ["W", "2a", 0.0006, 0, 0.4995], ["W", "2a", 0.3333, 0, 0.6663], ["Mo", "2a", 0.3335, 0, 0.1664], ["Mo", "2a", 0.6672, 0, 0.333], ["Mo", "2a", 0.6667, 0, 0.8332]], "relaxed_in": "r²SCAN", "starting_structure": "a calculated one from the Alexandria database"}, "values": {"plasma_frequency_eV": 7.45, "rms_fermi_velocity_1e5_m_per_s": 8.52, "resistivity_times_mean_free_path_1e-16_ohm_m2": 8.0, "lowest_plasma_frequency_eV": 7.32, "highest_plasma_frequency_eV": 7.58, "resistivity_times_mean_free_path_along_best_axis_1e-16_ohm_m2": 7.54, "resistivity_times_mean_free_path_along_worst_axis_1e-16_ohm_m2": 8.31}, "ground_state": {"method": "r²SCAN", "program": "dft", "energy_above_hull_meV_per_atom": 11, "magnetic_order": "none"}, "notes_on_the_results": {"notes": ["The plasma frequency is 7.58 eV at 20° from the normal to the bc plane, 7.44 along b and 7.32 at 20° from c, with a root mean square of 7.45.", "The resistivity times λ is 7.54 × 10⁻¹⁶ Ω m² at 8° from the normal to the bc plane, 8.18 along b and 8.31 at 8° from c, with a harmonic mean of 8.00.", "The remaining notes are on the crystal's structure and ground state.", "The crystal lies 11 meV per atom above another structure of this formula, one from OQMD in space group Pm-3m."]}, "run_times": {"this_property": ["r²SCAN single point with band energies, 20 runs (6 atoms, 540 k-points): from 9 s (bands at 320 k-points) to 31 s (bands at 1,690 k-points) on 16 vCPUs (AMD EPYC), summing to 7.5 min.", "BoltzTraP2, band interpolation and Boltzmann transport, 3 runs (6 atoms, 8 bands): from 12 s (614 irreducible k-points) to 15 s (1,690 irreducible k-points) on 4 vCPUs (AMD EPYC), summing to 42 s.", "BoltzTraP2, band interpolation and Boltzmann transport, 2 runs (6 atoms, 8 bands): 60 s (4,606 irreducible k-points) and 15 min (15,806 irreducible k-points) on 32 vCPUs.", "Together these used 10 vCPU-hours."]}}